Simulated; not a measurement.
{"formula": "AgAlSe2", "space_group": "I-42d", "property": "point defect", "of": {"defect": "interstitial Ag"}, "method": {"name": "DD-RSH-CAM supercell at one k-point, with the atoms held where r²SCAN left them after a search in PBEsol, and corrected for its size", "program": "VASP 6.6.1, with our DFT code for the band gap and the permittivities, and pydefect 0.10.1 for the correction", "known_error": "This sort of defect wasn't checked systematically, but donors' levels deeper than 0.1 eV were 0.4 eV from measured ones on average, and anion vacancies' 0.2 eV."}, "notes": ["Charges from +3 to −1 were calculated, in a supercell of 48 atoms whose images lie 11.0 Å apart. There, at one k-point, VASP relaxed nine defect structures with PBEsol, and then, with r²SCAN, the best at each charge that the defect held. A relaxation stops, often at its first step in the second functional, once it is predicted to gain under 4 meV more in the first or 8 meV in the second, and that gain is counted. One that runs out of steps may have up to 50 meV left. The size correction (after Kumagai and Oba) uses a static permittivity of 8.2 to 8.6 by axis.", "Where Ag has a partly filled d or f shell, its levels are less sure, since its structures and spins are r²SCAN's, and a hybrid too can misplace such a shell.", "Only a few of its possible places were calculated, so a lower one may have been missed. Only the nearest neighbours are listed, so longer bonds may be left out.", "A shallow level's depth isn't the hybrid's own, since the model takes its mass and permittivity from the study in r²SCAN.", "The remaining notes are on the crystal's structure and ground state.", "r²SCAN puts Cu's and Ag's filled d levels too high, so such a compound's gap is typically 0.6 to 1.1 eV too narrow, and can close."], "structure": {"cell": {"a": 6.001, "c": 10.935}, "sites": [["Ag", "4a", 0, 0, 0], ["Al", "4b", 0, 0, 0.5], ["Se", "8d", 0.2875, 0.25, 0.125]], "relaxed_in": "r²SCAN", "starting_structure": "a measured one from the Crystallography Open Database"}, "values": {"host_band_gap_eV": 2.92, "stable_charges": [1, 0], "transition_levels": [{"charges": "+1/0", "above_valence_band_eV": 2.88, "below_conduction_band_eV": 0.03, "kind": "shallow donor"}]}, "ground_state": {"method": "r²SCAN", "program": "our DFT code", "energy_above_hull_meV_per_atom": 0, "magnetic_order": "none"}, "notes_on_the_results": {"notes": ["VASP then ran DD-RSH-CAM on three of the defect's structures and on the perfect cell, with the atoms held. Those are the states that were stable in r²SCAN or might become so, and the hybrid hasn't tested any other charge. The valence-band top is the perfect cell's highest level, moved by r²SCAN's step from its k-point to the true top, and the gap of 2.9 eV is DD-RSH-CAM's by our DFT code. DD-RSH-CAM's share of exact exchange falls from 100% at short range to 16% at long range, which is the inverse of the crystal's electronic permittivity, and is half way between at 0.4 Å.", "As the Fermi level rises through the gap, the defect's charge goes from +1 to 0. (+1/0) is shallow: no deeper state of its electron was found, and a hydrogen-like model with a calculated band mass of 0.17 free-electron masses binds it by roughly 0.033 eV. No negative state was found to be stable in the gap (though the crossing (+1/−1) lies only 0.11 eV inside the conduction band).", "Counting from the valence-band top, the study from r²SCAN's energies, in HSE06's gap of 2.3 eV, has (+1/0) shallow, about 0.033 eV from its own band's edge by a hydrogen-like model.", "At a charge of +1, it has 2 Ag at 2.69 Å, 5 Se at 2.71 to 3.14 Å and 2 Al at 2.90 Å."]}, "run_times": {"this_property": ["Our DFT code, r²SCAN DFPT permittivity and Born charges with their ground state (8 atoms, 75 k-points, 672-point k-mesh for the field's response in a reduced basis): 4.2 min on 16 vCPUs (AMD EPYC).", "Our DFT code, RPA@r²SCAN dielectric matrix at one q-point with its ground state (8 atoms, 4 k-points, 821 empty bands, 150 eV screening cutoff): 15 s on 16 vCPUs (Intel Xeon).", "Our DFT code, DD-RSH-CAM single point (8 atoms, 75 k-points): 44 s on 16 vCPUs (Intel Xeon).", "Our DFT code, DD-RSH-CAM's screened stand-in single point with band energies (8 atoms, 75 k-points, bands at 2 k-points): 65 s on 16 vCPUs (Intel Xeon).", "Our DFT code, r²SCAN single point (8 atoms, 75 k-points): 19 s on 4 vCPUs (Intel Xeon).", "Our DFT code, HSE06 single point with band energies (8 atoms, 75 k-points, bands at 2 k-points): 33 s on 16 vCPUs (Intel Xeon).", "Our DFT code, r²SCAN single point with band energies (8 atoms, 5×5×5 k-mesh, bands at 4 k-points): 10 s on 4 vCPUs (Intel Xeon).", "Our DFT code, r²SCAN DFPT Γ-point phonons, permittivity and Born charges with their ground state (8 atoms, 75 k-points, 672-point k-mesh for the field's response in a reduced basis): 12 min on 16 vCPUs (Intel Xeon).", "pydefect, finite-size charge corrections, 11 runs: 2 to 3 s each on 4 vCPUs (AMD EPYC), summing to 27 s.", "Its runs, timed or not, include those on the perfect crystal, and the semilocal search for the defect's structures."]}}